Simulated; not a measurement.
{"formula": "LaPdAg", "space_group": "P-62m", "property": "relaxed structure and formation energy", "method": {"name": "r²SCAN", "program": "dft", "known_error": "On alloys and other crystals with few anions or none in our tests, it missed measured formation enthalpies by 0.05 eV per atom and volumes by 1.5% on average. Its competing phases and elements may have used any of our builds. Put on one zero, their energies agreed within 0.13 meV per atom in nine of ten, but about one magnetic run in fifty ended in another state."}, "notes": ["A learned potential took the relaxation's first steps, and DFT finished it. No distortion of lower symmetry was looked for, except any that an order of spins or orbitals brings, so the crystal may be unstable against one.", "The hull is built from a list of measured and predicted phases of these elements, in the same method. Most of those were relaxed by a learned potential and then loosely by DFT, which in a few left the potential's cell as it was.", "In our tests the cohesive energies of 22 transition metals missed by 0.4 eV per atom on average, and a compound carries its elements' errors in proportion.", "The states at the Fermi level are averaged over about 0.1 eV.", "A label such as Pd1 counts that element's sites, in the structure's order.", "The formation energy is relative to double hcp La, fcc Pd (ferromagnetic in r²SCAN, unlike the real metal; the moments lower that metal by about 10 meV per Pd atom) and fcc Ag."], "structure": {"cell": {"a": 7.618, "c": 4.088}, "sites": [["La", "3f", 0.4001, 0, 0], ["Pd", "1a", 0, 0, 0], ["Pd", "2d", "1/3", "2/3", 0.5], ["Ag", "3g", 0.7519, 0, 0.5]], "relaxed_in": "r²SCAN", "before_relaxation": {"source": "a calculated one from the Alexandria database", "space_group": "P-62m", "cell": {"a": 7.614, "c": 4.158}, "sites": [["La", "3f", 0.4014, 0, 0], ["Pd", "1a", 0, 0, 0], ["Pd", "2d", "1/3", "2/3", 0.5], ["Ag", "3g", 0.7525, 0, 0.5]]}}, "values": {"formation_energy_eV_per_atom": -0.622, "energy_above_hull_meV_per_atom": 13, "cohesive_energy_eV_per_atom": 4.26, "band_gap_eV": 0.0, "states_at_fermi_level_per_eV_per_atom": 0.53, "unenhanced_sommerfeld_coefficient_mJ_per_K2_per_mol_of_atoms": 1.24, "density_g_per_cm3": 8.56, "volume_Å3_per_atom": 22.83, "magnetic_order": "none", "dimensions_of_bonding": 3, "is_polar": false, "nearest_neighbours_Å": {"Pd–Ag": 2.78, "La–Pd": 3.05}, "neighbours": {"La": "5 Pd (1 at 3.05 and 4 at 3.10 Å), 6 Ag (4 at 3.36 and 2 at 3.37 Å) and 6 La (4 at 4.03 and 2 at 4.09 Å)", "Pd1": "6 Ag at 2.78 Å and 3 La at 3.05 Å", "Pd2": "3 Ag at 2.92 Å and 6 La at 3.10 Å", "Ag": "4 Pd (2 at 2.78 and 2 at 2.92 Å), 2 Ag at 3.27 Å and 6 La (4 at 3.36 and 2 at 3.37 Å)"}, "lowest_mixture_of_other_formulas": [{"formula": "La2Pd2Ag", "space_group": "P4/mbm", "share_of_atoms": 0.398, "formation_energy_eV_per_atom": -0.709, "structure_is_from": "OQMD"}, {"formula": "La14Ag51", "space_group": "P-6", "share_of_atoms": 0.323, "formation_energy_eV_per_atom": -0.253, "structure_is_from": "the Materials Project"}, {"formula": "La3Pd5", "space_group": "Fdd2", "share_of_atoms": 0.279, "formation_energy_eV_per_atom": -0.879, "structure_is_by_analogy": true}], "energy_above_that_mixture_meV_per_atom": -13}, "notes_on_the_results": {"notes": ["The crystal lies 13 meV per atom above another structure of this formula, one built by analogy with a form of PrPdGa, in space group Pnma. That structure has a formation energy of −0.636 eV per atom and 22.7 Å³ per atom, and is listed with 12 atoms in its primitive cell. On its own mesh of k-points, that structure's gap is zero in r²SCAN.", "The relaxed crystal is itself among the listed phases, one from Alexandria.", "No lower state came from starting with parallel or opposed spins."]}, "run_times": {"relaxation_and_ground_state": ["The learned potential PET-MAD, first guess at the structure, which DFT may not use (9 atoms): 12 s on 4 vCPUs (AMD EPYC).", "r²SCAN single point, 10 runs (9 atoms): from 14 s (225 k-points, light settings) to 35 s (225 k-points, spin-polarised, light settings) on 4 vCPUs (AMD EPYC), summing to 3.5 min.", "r²SCAN single point, 4 runs (18 atoms, spin-polarised, light settings): from 19 s (5×5×5 k-mesh) to 40 s (180 k-points) on 16 vCPUs (AMD EPYC), summing to 2.0 min.", "r²SCAN relaxation (9 atoms, 225 k-points, 5 steps): 27 s on 4 vCPUs (AMD EPYC).", "r²SCAN relaxation (9 atoms, 588 k-points, 4 steps): 18 s on 16 vCPUs (AMD EPYC).", "r²SCAN single point with band energies (9 atoms, 250 k-points, bands at 120 k-points): 14 s on 16 vCPUs (AMD EPYC).", "Together these used 57 vCPU-minutes."]}}